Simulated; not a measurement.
{"series": "Ions by the loss of Me from IrMeClₙ, in the gas", "what_changes": "the number of Cl ligands, n", "about": "These values are gathered from the members' own records, and the series may have further members that aren't given here. A pair of members is compared in the methods that have both. The methods disagree on it if two put it in opposite orders, each by more than any stated margin, and it's otherwise too close to tell if one is within that margin. Signs are counted likewise. A percentage is null where the mean size is within the margin. Agreement between methods doesn't show that they're right.", "quantities": [{"quantity": "the threshold at 0 K of dissociative attachment, with the electron on what is lost, in eV", "methods_and_checks": ["A threshold is the least energy that an electron has to bring for the parts at rest, with no barrier or resonance calculated, and a negative one means that the step gives out energy. Single points in PySCF, in a triple-zeta basis with diffuse functions (quadruple zeta for CCSD(T)), on ωB97X-D3(BJ) structures, with a shared spin–orbit shift and, unless the value is vertical, zero-point energy. A member may never have been made. Each ion has the lowest form that any start reached. Other isomers weren't searched for, and may lie lower. Thresholds of attachment aren't checked against measurements."], "members": [{"member": "e⁻ + IrMe → Ir + CH3⁻", "ωB97M-V": 2.79, "PBE0-D3(BJ)": 2.84, "r²SCAN-D4": 3.01, "B2GP-PLYP-D3(BJ)": 2.9, "CCSD(T)": 2.81}, {"member": "e⁻ + IrMeCl → IrCl + CH3⁻", "note": "The quartet of IrMeCl lies too close to its doublet to be sure of its spin.", "ωB97M-V": 2.55, "PBE0-D3(BJ)": 2.76, "r²SCAN-D4": 2.76, "B2GP-PLYP-D3(BJ)": 2.73, "CCSD(T)": 2.63}, {"member": "e⁻ + IrMeCl2 → IrCl2 + CH3⁻", "ωB97M-V": 2.19, "PBE0-D3(BJ)": 2.45, "r²SCAN-D4": 2.49, "B2GP-PLYP-D3(BJ)": 2.43, "CCSD(T)": 2.3}, {"member": "e⁻ + IrMeCl3 → IrCl3 + CH3⁻", "ωB97M-V": 2.18, "PBE0-D3(BJ)": 2.34, "r²SCAN-D4": 2.32, "B2GP-PLYP-D3(BJ)": 2.39, "CCSD(T)": 2.21}], "agreement": {"margin": 0.05, "all methods": {"on_each_member's_sign": {"agree": 4, "disagree": 0}, "on_each_pair's_order": {"agree": 5, "disagree": 0, "too_close_to_tell": 1}}, "PBE0-D3(BJ) against ωB97M-V": {"on_each_member's_sign": {"agree": 4, "disagree": 0}, "on_each_pair's_order": {"agree": 5, "disagree": 0, "too_close_to_tell": 1}, "mean_difference": 0.17, "mean_absolute_difference_as_percent_of_the_mean_size": 7.0, "mean_absolute_difference_in_changes_between_members_as_percent_of_their_mean_size": 31.1}, "r²SCAN-D4 against ωB97M-V": {"on_each_member's_sign": {"agree": 4, "disagree": 0}, "on_each_pair's_order": {"agree": 5, "disagree": 0, "too_close_to_tell": 1}, "mean_difference": 0.217, "mean_absolute_difference_as_percent_of_the_mean_size": 9.0, "mean_absolute_difference_in_changes_between_members_as_percent_of_their_mean_size": 22.4}, "B2GP-PLYP-D3(BJ) against ωB97M-V": {"on_each_member's_sign": {"agree": 4, "disagree": 0}, "on_each_pair's_order": {"agree": 5, "disagree": 0, "too_close_to_tell": 1}, "mean_difference": 0.185, "mean_absolute_difference_as_percent_of_the_mean_size": 7.6, "mean_absolute_difference_in_changes_between_members_as_percent_of_their_mean_size": 19.2}, "CCSD(T) against ωB97M-V": {"on_each_member's_sign": {"agree": 4, "disagree": 0}, "on_each_pair's_order": {"agree": 5, "disagree": 0, "too_close_to_tell": 1}, "mean_difference": 0.06, "mean_absolute_difference_as_percent_of_the_mean_size": 2.5, "mean_absolute_difference_in_changes_between_members_as_percent_of_their_mean_size": 14.6}}}, {"quantity": "the threshold at 0 K of dissociative ionisation, in eV", "methods_and_checks": ["A threshold is the least energy that an electron has to bring for the parts at rest, with no barrier or resonance calculated, and a negative one means that the step gives out energy. Single points in PySCF, in a triple-zeta basis with diffuse functions (quadruple zeta for CCSD(T)), on ωB97X-D3(BJ) structures, with a shared spin–orbit shift and, unless the value is vertical, zero-point energy. A member may never have been made. Each ion has the lowest form that any start reached. Other isomers weren't searched for, and may lie lower. The check that follows covers only the members that are marked as within it. On 16 measured thresholds of dissociative ionisation (of halomethanes, three hydrides and three carbonyls), ωB97M-V is off by a mean of 0.25 eV (2.1%), which passes the limit of 3% that was set beforehand, as do its trends."], "members": [{"member": "e⁻ + IrMe → Ir⁺ + CH3 + 2 e⁻", "note": "The methods disagree on the spin of Ir⁺: the triplet is lower in ωB97M-V, by up to 0.13 eV. The relaxed Ir⁺ is taken as the quintet in every method.", "ωB97M-V": 11.71, "PBE0-D3(BJ)": 11.62, "r²SCAN-D4": 11.72, "B2GP-PLYP-D3(BJ)": 11.66, "CCSD(T)": 11.54}, {"member": "e⁻ + IrMeCl → IrCl⁺ + CH3 + 2 e⁻", "note": "The quartet of IrMeCl lies too close to its doublet to be sure of its spin.", "ωB97M-V": 11.62, "PBE0-D3(BJ)": 11.65, "r²SCAN-D4": 11.68, "B2GP-PLYP-D3(BJ)": 11.77, "CCSD(T)": 11.71}, {"member": "e⁻ + IrMeCl2 → IrCl2⁺ + CH3 + 2 e⁻", "ωB97M-V": 12.32, "PBE0-D3(BJ)": 12.15, "r²SCAN-D4": 12.08, "B2GP-PLYP-D3(BJ)": 12.27, "CCSD(T)": 12.33}, {"member": "e⁻ + IrMeCl3 → IrCl3⁺ + CH3 + 2 e⁻", "note": "The quartet of IrCl3⁺ lies too close to its doublet to be sure of its spin.", "ωB97M-V": 11.82, "PBE0-D3(BJ)": 11.64, "r²SCAN-D4": 11.38, "B2GP-PLYP-D3(BJ)": 11.6, "CCSD(T)": 11.69}], "agreement": {"margin": 0.05, "all methods": {"on_each_member's_sign": {"agree": 4, "disagree": 0}, "on_each_pair's_order": {"agree": 3, "disagree": 3}}, "PBE0-D3(BJ) against ωB97M-V": {"on_each_member's_sign": {"agree": 4, "disagree": 0}, "on_each_pair's_order": {"agree": 3, "disagree": 0, "too_close_to_tell": 3}, "mean_difference": -0.103, "mean_absolute_difference_as_percent_of_the_mean_size": 1.0, "mean_absolute_difference_in_changes_between_members_as_percent_of_their_mean_size": 32.1}, "r²SCAN-D4 against ωB97M-V": {"on_each_member's_sign": {"agree": 4, "disagree": 0}, "on_each_pair's_order": {"agree": 3, "disagree": 2, "too_close_to_tell": 1}, "mean_difference": -0.152, "mean_absolute_difference_as_percent_of_the_mean_size": 1.6, "mean_absolute_difference_in_changes_between_members_as_percent_of_their_mean_size": 79.2}, "B2GP-PLYP-D3(BJ) against ωB97M-V": {"on_each_member's_sign": {"agree": 4, "disagree": 0}, "on_each_pair's_order": {"agree": 3, "disagree": 3}, "mean_difference": -0.0425, "mean_absolute_difference_as_percent_of_the_mean_size": 1.0, "mean_absolute_difference_in_changes_between_members_as_percent_of_their_mean_size": 50.2}, "CCSD(T) against ωB97M-V": {"on_each_member's_sign": {"agree": 4, "disagree": 0}, "on_each_pair's_order": {"agree": 4, "disagree": 1, "too_close_to_tell": 1}, "mean_difference": -0.05, "mean_absolute_difference_as_percent_of_the_mean_size": 0.8, "mean_absolute_difference_in_changes_between_members_as_percent_of_their_mean_size": 41.6}}}, {"quantity": "the threshold at 0 K of dissociative attachment, with the electron on what remains, in eV", "methods_and_checks": ["A threshold is the least energy that an electron has to bring for the parts at rest, with no barrier or resonance calculated, and a negative one means that the step gives out energy. Single points in PySCF, in a triple-zeta basis with diffuse functions (quadruple zeta for CCSD(T)), on ωB97X-D3(BJ) structures, with a shared spin–orbit shift and, unless the value is vertical, zero-point energy. A member may never have been made. Each ion has the lowest form that any start reached. Other isomers weren't searched for, and may lie lower. Thresholds of attachment aren't checked against measurements."], "members": [{"member": "e⁻ + IrMe → Ir⁻ + CH3", "ωB97M-V": 1.45, "PBE0-D3(BJ)": 1.35, "r²SCAN-D4": 1.29, "B2GP-PLYP-D3(BJ)": 1.35, "CCSD(T)": 1.21}, {"member": "e⁻ + IrMeCl → IrCl⁻ + CH3", "note": "The quartet of IrMeCl lies too close to its doublet to be sure of its spin. The doublet of IrCl⁻ lies too close to its quartet to be sure of its spin.", "ωB97M-V": 0.84, "PBE0-D3(BJ)": 0.84, "r²SCAN-D4": 0.68, "B2GP-PLYP-D3(BJ)": 0.81, "CCSD(T)": 0.69}, {"member": "e⁻ + IrMeCl2 → IrCl2⁻ + CH3", "ωB97M-V": -0.8, "PBE0-D3(BJ)": -0.56, "r²SCAN-D4": -0.52, "B2GP-PLYP-D3(BJ)": -0.68, "CCSD(T)": -0.71}, {"member": "e⁻ + IrMeCl3 → IrCl3⁻ + CH3", "note": "The quartet of IrCl3⁻ lies too close to its doublet to be sure of its spin.", "ωB97M-V": -1.32, "PBE0-D3(BJ)": -1.01, "r²SCAN-D4": -0.91, "B2GP-PLYP-D3(BJ)": -1.02, "CCSD(T)": -1.19}], "agreement": {"margin": 0.05, "all methods": {"on_each_member's_sign": {"agree": 4, "disagree": 0}, "on_each_pair's_order": {"agree": 6, "disagree": 0}}, "PBE0-D3(BJ) against ωB97M-V": {"on_each_member's_sign": {"agree": 4, "disagree": 0}, "on_each_pair's_order": {"agree": 6, "disagree": 0}, "mean_difference": 0.113, "mean_absolute_difference_as_percent_of_the_mean_size": 14.7, "mean_absolute_difference_in_changes_between_members_as_percent_of_their_mean_size": 14.8}, "r²SCAN-D4 against ωB97M-V": {"on_each_member's_sign": {"agree": 4, "disagree": 0}, "on_each_pair's_order": {"agree": 6, "disagree": 0}, "mean_difference": 0.0925, "mean_absolute_difference_as_percent_of_the_mean_size": 22.9, "mean_absolute_difference_in_changes_between_members_as_percent_of_their_mean_size": 21.6}, "B2GP-PLYP-D3(BJ) against ωB97M-V": {"on_each_member's_sign": {"agree": 4, "disagree": 0}, "on_each_pair's_order": {"agree": 6, "disagree": 0}, "mean_difference": 0.0725, "mean_absolute_difference_as_percent_of_the_mean_size": 12.5, "mean_absolute_difference_in_changes_between_members_as_percent_of_their_mean_size": 13.6}, "CCSD(T) against ωB97M-V": {"on_each_member's_sign": {"agree": 4, "disagree": 0}, "on_each_pair's_order": {"agree": 6, "disagree": 0}, "mean_difference": -0.0425, "mean_absolute_difference_as_percent_of_the_mean_size": 13.8, "mean_absolute_difference_in_changes_between_members_as_percent_of_their_mean_size": 13.6}}}]}